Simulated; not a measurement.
{"formula": "Fr2CuF8", "space_group": "I4/mmm", "property": "relaxed structure and formation energy", "method": {"name": "r²SCAN", "program": "dft", "known_error": "On oxides and halides in our tests, it missed measured formation enthalpies by 0.07 eV per atom and volumes by 1% on average."}, "notes": ["The values with spin–orbit coupling rest on a further run, with no atom moved and the spins started along c. All the others leave it out.", "The hull is built from a list of measured and predicted phases of these elements, in the same method. Most of those were relaxed by a learned potential and then loosely by DFT, which in a few left the potential's cell as it was.", "A label such as F1 counts that element's sites, in the structure's order.", "The formation energy is relative to bcc Fr (a calculated form, as the solid has never been made), fcc Cu and F₂ molecules.", "Nearly all the compounds of Fr from which the hull is built are copies of like elements' compounds, so a missing competing phase is likelier than usual.", "Francium has no stable isotope, so this crystal is radioactive.", "Its gap is called direct or indirect in the zone of the magnetic cell, which is twice as large as the crystal's primitive cell and folds its bands.", "r²SCAN can choose the wrong magnetic order, or give one to a crystal that really has none."], "caution": "Some of these results are doubtful; see the notes after them.", "values": {"formation_energy_eV_per_atom": -1.805, "energy_above_hull_meV_per_atom": 0, "band_gap_eV": 0.66, "gap_is_direct": true, "least_direct_gap_eV": 0.66, "density_g_per_cm3": 5.5, "volume_Å3_per_atom": 18.17, "magnetic_order": "antiferromagnetic", "kind_of_order_is_decided_in_this_method": true, "net_moment_μB_per_formula_unit": 0.0, "formation_energy_with_spin_orbit_eV_per_atom": -1.805, "band_gap_with_spin_orbit_eV": 0.65, "dimensions_of_bonding": 3, "is_polar": false, "nearest_neighbours_Å": {"F–F": 1.44, "Cu–F": 1.78, "Fr–F": 3.24}, "neighbours": {"Fr": "16 F (4 at 3.24, 8 at 3.37 and 4 at 3.63 Å)", "Cu": "6 F (4 at 1.78 and 2 at 1.91 Å) [CuF₆ octahedron]", "F1": "1 Cu at 1.91 Å and 4 Fr at 3.24 Å", "F2": "1 F at 1.44 Å and 4 Fr at 3.63 Å", "F3": "1 Cu at 1.78 Å and 4 Fr at 3.37 Å"}, "lowest_mixture_of_other_formulas": [{"formula": "Fr2CuF6", "space_group": "I4/mmm", "share_of_atoms": 0.818, "formation_energy_eV_per_atom": -2.181, "structure_is_by_analogy": true}, {"formula": "F2", "space_group": "C2/c", "share_of_atoms": 0.182, "formation_energy_eV_per_atom": -0.048, "structure_is_from": "the Materials Project"}], "energy_above_that_mixture_meV_per_atom": -12}, "structure": {"cell": {"a": 6.388, "c": 9.792}, "sites": [["Fr", "4d", 0, 0.5, 0.25], ["Cu", "2a", 0, 0, 0], ["F", "4e", 0, 0, 0.1954], ["F", "4e", 0, 0, 0.4267], ["F", "8h", 0.1967, 0.1967, 0]], "relaxed_in": "r²SCAN", "before_relaxation": {"source": "a guess, made by putting other elements into another crystal's structure, with its cell estimated from like compounds, by learned potentials and a fit to DFT's volumes", "space_group": "C2/m", "cell": {"a": 11.165, "b": 6.177, "c": 7.324, "beta": 124.75}, "sites": [["Fr", "4i", 0.2431, 0, 0.7359], ["Cu", "2a", 0, 0, 0], ["F", "4i", 0.1947, 0, 0.2276], ["F", "4i", 0.4982, 0, 0.3987], ["F", "8j", 0.0308, 0.2094, 0.8535]]}}, "notes_on_the_results": {"notes": ["A learned potential took the first steps in at least one of the crystal's relaxations, and DFT finished the one that gave this structure. No distortion of lower symmetry was looked for, except any that an order of spins or orbitals brings, so the crystal may be unstable against one.", "The crystal's relaxation began in space group C2/m with 11 atoms in the primitive cell, and ended within 0.03 Å of the higher symmetry of space group I4/mmm.", "Another structure of this formula, one built by analogy with a form of Cs₂CuF₈, in space group Immm, lies 28 meV per atom above the crystal.", "Without a U, the gap in r²SCAN of a compound with moments on an open d shell can be several times too narrow."]}, "run_times": {"relaxation_and_ground_state": ["The learned potential PET-MAD, first guess at the structure, which DFT may not use (11 atoms): 18 s on 4 vCPUs (Intel Xeon).", "r²SCAN single point, 21 runs: from 10 s (11 atoms, 4×4×4 k-mesh, light settings) to 1.8 min (22 atoms, 32 k-points, spin-polarised, light settings) on 4 vCPUs, summing to 16 min.", "r²SCAN single point, 27 runs (spin-polarised): from 8 s (22 atoms, 32 k-points, light settings) to 45 s (22 atoms, 64 k-points, light settings) on 16 vCPUs, summing to 9.4 min.", "r²SCAN relaxation, 34 runs (spin-polarised): from 14 s (11 atoms, 108 k-points, 2 steps) to 18 min (22 atoms, 96 k-points, 20 steps) on 16 vCPUs, summing to 2.0 h.", "r²SCAN single point with band energies, 2 runs (22 atoms, 108 k-points, spin-polarised): 2.4 min (bands at 193 k-points) and 2.9 min (bands at 105 k-points) on 16 vCPUs (Intel Xeon).", "r²SCAN single point with band energies (22 atoms, 32 k-points, bands at 13 k-points, spin-polarised): 1.7 min on 4 vCPUs (Intel Xeon).", "r²SCAN+SOC single point with band energies (22 atoms, 32 k-points, bands at 13 k-points): 10 min on 16 vCPUs (Intel Xeon).", "Together these used 39 vCPU-hours."]}}